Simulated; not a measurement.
{"formula": "Rb2LaHgF8", "space_group": "P-1", "property": "electric field gradients and quadrupole couplings", "method": {"name": "r²SCAN", "program": "dft", "known_error": "These runs use the DFT code's usual PAW data, as the ground state did."}, "notes": ["The gradients are for atoms at rest. Vzz is the tensor's principal value of largest size. A coupling is the size of eQVzz/h, for the isotope's tabulated quadrupole moment Q (Stone, IAEA, INDC(NDS)-0833, 2021). A site's number counts its element's sites in the structure's order.", "Spin–orbit coupling is left out, which can move the gradients at and beside Hg. In our tests it moved some heavy elements' by next to nothing, and Bi's in Bi₂Se₃ by over half.", "We haven't compared a gradient at Hg with measurement, so the known error doesn't cover it.", "The gradients are those of the magnetic state, whose order, uneven filling of the orbitals or slight distortion can give a site a gradient or an asymmetry that the structure's symmetry forbids. Where it makes a site's atoms differ, the largest is given. An NQR line leaves out the hyperfine field of that order, which would split it.", "The remaining notes are on the crystal's structure and ground state.", "r²SCAN can choose the wrong magnetic order, or give one to a crystal that really has none."], "caution": "Some of these results are doubtful; see the notes after them.", "structure": {"cell": {"a": 4.104, "b": 6.494, "c": 8.143, "alpha": 86, "beta": 89.49, "gamma": 86.58}, "sites": [["Rb", "2i", 0.4996, 0.5009, 0.7438], ["La", "1a", 0, 0, 0], ["Hg", "1b", 0, 0, 0.5], ["F", "2i", 0.0291, 0.2251, 0.7661], ["F", "2i", 0.0413, 0.1796, 0.2749], ["F", "2i", 0.4146, 0.8084, 0.4828], ["F", "2i", 0.4966, 0.2047, 0.0222]], "relaxed_in": "r²SCAN", "starting_structure": "a calculated one from the Alexandria database"}, "values": {"sites": {"Rb": {"Vzz_1e21_V_per_m2": -7.46, "asymmetry": 0.3, "isotope": "87Rb", "quadrupole_coupling_size_MHz": 24.1, "highest_NQR_line_MHz": 12.2}, "La": {"Vzz_1e21_V_per_m2": 18.0, "asymmetry": 0.56, "isotope": "139La", "quadrupole_coupling_size_MHz": 89.8, "highest_NQR_line_MHz": 18.6}, "Hg": {"Vzz_1e21_V_per_m2": 14.8, "asymmetry": 0.98, "isotope": "201Hg", "quadrupole_coupling_size_MHz": 138, "highest_NQR_line_MHz": 79.5}, "F1": {"Vzz_1e21_V_per_m2": -2.4, "asymmetry": 0.88}, "F2": {"Vzz_1e21_V_per_m2": 16.8, "asymmetry": 0.18}, "F3": {"Vzz_1e21_V_per_m2": 20.2, "asymmetry": 0.12}, "F4": {"Vzz_1e21_V_per_m2": -2.26, "asymmetry": 1.0}}}, "ground_state": {"method": "r²SCAN", "program": "dft", "energy_above_hull_meV_per_atom": 59, "magnetic_order": "ferromagnetic", "kind_of_order_is_decided_in_this_method": false}, "notes_on_the_results": {"notes": ["Where the asymmetry is near 1, Vzz's sign and axis say little.", "The remaining notes are on the crystal's structure and ground state.", "The magnetic order is undecided, since the lowest states are too close to rank with confidence.", "At its size, the gap in r²SCAN is typically 20 to 40% too narrow, by our tests, and can be under half the real one."]}, "run_times": {"this_property": ["r²SCAN single point with electric field gradients (12 atoms, 216 k-points, spin-polarised): 3.0 min on 4 vCPUs (Intel Xeon)."]}}